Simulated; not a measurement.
{"formula": "MoF4", "space_group": "Fmmm", "property": "band gap", "method": {"name": "HSE06, without phonons or spin–orbit coupling", "program": "dft", "known_error": "In our one test on a magnet of a 4d or 5d metal HSE06's gap was about 2 eV wider than the measured one, and in 44 magnetic insulators of 3d metals it missed by 0.7 eV on average."}, "notes": ["Whether the gap is direct is judged in the zone of the magnetic cell, which is twice as large as the crystal's primitive cell and folds its bands.", "An atomic sphere holds only a third to three quarters of a 4d or 5d ion's spin.", "The remaining notes are on the crystal's structure and ground state.", "r²SCAN+U+rVV10 can choose the wrong magnetic order, or give one to a crystal that really has none.", "With a U, an order of the d orbitals can distort a crystal far more than it really does."], "caution": "Some of these results are doubtful; see the notes after them.", "values": {"band_gap_eV": 2.02, "gap_type": "indirect", "least_direct_gap_eV": 2.18, "sizes_of_the_largest_moments_within_atomic_spheres_μB": {"Mo": 1.02}}, "structure": {"cell": {"a": 5.615, "b": 5.776, "c": 7.725}, "sites": [["Mo", "4a", 0, 0, 0], ["F", "8e", 0.25, 0.25, 0], ["F", "8i", 0, 0, 0.2434]], "relaxed_in": "r²SCAN+U+rVV10 (U = 2.7 eV on Mo)", "starting_structure": "a calculated one from the Open Quantum Materials Database"}, "ground_state": {"method": "r²SCAN+U+rVV10", "program": "dft", "energy_above_hull_meV_per_atom": 42, "band_gap_eV": 1.47, "magnetic_order": "antiferromagnetic"}, "notes_on_the_results": {"notes": ["HSE06's state is the lower of two that were found with the d or f orbitals filled differently, by 2 meV per atom.", "The remaining notes are on the crystal's structure and ground state.", "The crystal's relaxation began in space group I4/mmm with 5 atoms in the primitive cell, and didn't keep that symmetry.", "Another structure of this formula, one built by analogy with a form of CrF₄, in space group C2/c, lies 28 meV per atom below the crystal.", "The gap in r²SCAN+U+rVV10 may be too narrow, but a U on Mo or W can also open a gap in a crystal that is really a metal."]}, "run_times": {"this_property": ["HSE06 single point with band energies, 2 runs (10 atoms, 64 k-points, bands at 1 k-point, spin-polarised): 17 to 40 s each on 16 vCPUs (Intel Xeon).", "PBEsol+U single point, 2 runs (10 atoms, 3×3×3 k-mesh, spin-polarised): 5 to 7 s each on 4 vCPUs (Intel Xeon).", "PBEsol+U search for the lowest filling of the orbitals (10 atoms, 3×3×3 k-mesh, spin-polarised, light settings): 66 s on 4 vCPUs (Intel Xeon).", "Together these used 20 vCPU-minutes."]}}